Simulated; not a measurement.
{"formula": "Bi2Fe2Al2O9", "space_group": "Pbam", "property": "band gap", "method": {"name": "HSE06, without phonons or spin–orbit coupling, but for the values that name the coupling", "program": "dft", "known_error": "In our tests on 44 magnetic insulators of 3d metals, HSE06 missed the measured gap, mostly an edge of absorption, by 0.7 eV on average, and was usually too wide."}, "notes": ["Whether the gap is direct is judged in the zone of the magnetic cell, which is twice as large as the crystal's primitive cell and folds its bands.", "Excitations within a partly filled d shell can absorb light far below this gap.", "That is with the moments along c, and is only an estimate, since a magnet's band edges may be other states in the two methods.", "The remaining notes are on the crystal's structure and ground state.", "r²SCAN+U can choose the wrong magnetic order, or give one to a crystal that really has none."], "caution": "The crystal's structure or ground state is in some doubt; see the notes after the results.", "structure": {"cell": {"a": 7.912, "b": 8.279, "c": 5.814}, "sites": [["Bi", "4g", 0.1703, 0.335, 0], ["Fe", "4h", 0.1521, 0.6663, 0.5], ["Al", "4e", 0, 0, 0.2565], ["O", "2d", 0, 0.5, 0.5], ["O", "4g", 0.1397, 0.0748, 0], ["O", "4h", 0.1255, 0.0908, 0.5], ["O", "8i", 0.1318, 0.8054, 0.2416]], "relaxed_in": "r²SCAN+U (U = 2.5 eV on Fe)", "starting_structure": "a calculated one from the Alexandria database"}, "values": {"band_gap_eV": 4.11, "gap_type": "direct", "least_direct_gap_eV": 4.11, "band_gap_with_spin_orbit_eV": 3.93, "sizes_of_the_largest_moments_within_atomic_spheres_μB": {"Fe": 3.77, "O": 0.15}}, "ground_state": {"method": "r²SCAN+U", "program": "dft", "energy_above_hull_meV_per_atom": 17, "band_gap_eV": 3.28, "band_gap_with_spin_orbit_eV": 3.1, "magnetic_order": "antiferromagnetic"}, "notes_on_the_results": {"notes": ["The gap with spin–orbit coupling is HSE06's, less the 0.18 eV that the coupling takes from the gap in r²SCAN+U on this structure.", "The remaining notes are on the crystal's structure and ground state.", "The ground state's band edges weren't searched for again with spin–orbit coupling, so its gap with that may be too wide."]}, "run_times": {"this_property": ["HSE06 single point with band energies (60 atoms, 8 k-points, bands at 5 k-points, spin-polarised): 2.2 min on 32 vCPUs (Intel Xeon)."]}}